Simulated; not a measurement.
{"formula": "NaBr", "space_group": "Fm-3m", "property": "the gap in a hybrid made for molecules, with unscreened exchange at long range", "method": {"name": "a long-range corrected hybrid, starting from the crystal as relaxed in r²SCAN+rVV10", "program": "dft", "settings": {"hybrid": "CAM-B3LYP"}, "run_in": "CAM-B3LYP", "as_run": ["The DFT code calculated the crystal as relaxed in r²SCAN+rVV10, with no atom moved, in CAM-B3LYP, which has 19% exact exchange at short range and 65% at long range, with parameters fitted to molecules."], "in_general": "CAM-B3LYP (Yanai et al., 2004) and LC-ωPBE (Vydrov and Scuseria, 2006) lack a crystal's screening. Spin–orbit coupling and zero-point motion are left out. Allowing for those, in our tests CAM-B3LYP's gaps were 1 to 3 eV too wide in semiconductors and main-group oxides, and LC-ωPBE's 4 to 5, reaching 5 and 7 with partly filled d shells. CAM-B3LYP was within about 1 eV in alkali halides and alkaline-earth fluorides. The DFT code gives the levels and the moments. Our own scripts find the band edges, taking levels between the k-mesh's points from a like hybrid of shorter range."}, "notes": ["The DFT code calculated the crystal as relaxed in r²SCAN+rVV10, with no atom moved, in CAM-B3LYP, which has 19% exact exchange at short range and 65% at long range, with parameters fitted to molecules."], "structure": {"cell": {"a": 5.897}, "sites": [["Na", "4a", 0, 0, 0], ["Br", "4b", 0.5, 0.5, 0.5]], "relaxed_in": "r²SCAN+rVV10", "starting_structure": "a measured one from the Crystallography Open Database"}, "values": {"band_gap_by_CAM-B3LYP_in_eV": 8.31}, "notes_on_the_results": {"notes": ["Band gap (CAM-B3LYP): 8.31 eV, direct, at Γ. r²SCAN+rVV10's own gap is 4.99 eV, and direct."]}, "run_times": {"this_calculation": ["CAM-B3LYP single point (2 atoms, 5×5×5 k-mesh): 2 s on 16 vCPUs (Intel Xeon).", "The DFT code, double-range-separated hybrid single point with band energies (2 atoms, 5×5×5 k-mesh, bands at 1 k-point): 3 s on 16 vCPUs (Intel Xeon).", "Together these used 80 vCPU-seconds."]}}